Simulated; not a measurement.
{"formula": "WSe2", "space_group": "P6_3/mmc", "property": "point defect", "of": {"defect": "Cu on W's site"}, "method": {"name": "r²SCAN+rVV10 supercell at one k-point, searched from several starting structures in PBEsol, corrected for its size, and set against HSE06's band edges, with the energies of the states that are stable or nearly so from a larger supercell of 114 atoms", "program": "VASP 6.6.1, with our DFT code for the band edges and the permittivity, and pydefect 0.10.1 for the correction", "known_error": "Twenty-nine levels of Ti to Cu, nearly all in tetrahedral semiconductors, were 0.2 eV from measured ones on average, but both in gaps of over 3.5 eV were 0.8 too high; formation energies were 0.5 eV off for Schottky and Frenkel pairs, nearly all in halides, and a like calculation of neutral oxygen vacancies was 0.8 eV off; those tests had no larger supercell. This method failed a later check on 3d metals on a host atom's site, though it would have passed without the cases in Ge. It missed 8 of 35 measured levels, and we allowed at most a fifth. With each missed one put at a band edge, it was off by 19% of the gap on average, and a guess of mid-gap by 23%. That leaves out 10 more, which it hadn't been run for. Of the 19 in hosts other than Ge it missed 1, and was off by 10%, against that guess's 24%."}, "notes": ["Charges from +1 to −4 were calculated, in a supercell of 54 atoms whose images lie 9.9 Å apart. There, at one mean-value k-point, away from Γ, VASP relaxed 33 defect structures with PBEsol, and then, with r²SCAN+rVV10, the best at each charge that the defect held. A relaxation stops, often at its first step in the second functional, once it is predicted to gain under 4 meV more in the first or 8 meV in the second, and that gain is counted. One that runs out of steps may have up to 50 meV left. The size correction (after Kumagai and Oba) uses a static permittivity of 6.4 to 14.6 by axis.", "The remaining notes are on the crystal's structure and ground state.", "The gap in r²SCAN+rVV10 is typically 20 to 30% too narrow, by our tests."], "caution": "Some of these results are doubtful; see the notes after them.", "structure": {"cell": {"a": 3.3, "c": 13.149}, "sites": [["W", "2c", "1/3", "2/3", 0.25], ["Se", "4f", "1/3", "2/3", 0.6233]], "relaxed_in": "r²SCAN+rVV10", "starting_structure": "a measured one from the Crystallography Open Database"}, "values": {"host_band_gap_eV": 1.5, "stable_charges": [1, 0, -1, -2], "transition_levels": [{"charges": "+1/0", "above_valence_band_eV": 0.05, "below_conduction_band_eV": 1.45}, {"charges": "0/-1", "above_valence_band_eV": 0.68, "below_conduction_band_eV": 0.82}, {"charges": "-1/-2", "above_valence_band_eV": 1.06, "below_conduction_band_eV": 0.44}], "formation_energy_with_fermi_level_at_valence_band_top_eV": {"+1": 3.13, "0": 3.19, "-1": 3.87, "-2": 4.93, "-3": 6.55, "-4": 8.59}, "formation_energy_with_fermi_level_in_mid_gap_eV": 3.12, "growth_for_these_energies": {"favours_the_defect": "most", "chemical_potentials_from_elements_at_0_K_eV": {"Cu": -0.32, "W": -1.72}, "in_equilibrium_with": ["solid CuSe₂ from the Materials Project"]}, "capture_of_a_carrier": {"charge_before": 0, "captures": "electron", "zero_phonon_line_eV": 0.82, "relaxation_energy_eV": 0.05, "mean_phonon_energy_meV": null, "huang_rhys_factor": null, "classical_barrier_to_nonradiative_capture_eV": null, "emission_peak_if_radiative_eV": 0.76, "emission_width_at_300_K_eV": 0.13}}, "ground_state": {"method": "r²SCAN+rVV10", "program": "our DFT code", "energy_above_hull_meV_per_atom": 0, "magnetic_order": "none"}, "notes_on_the_results": {"notes": ["Aligned by the mean electrostatic potential, HSE06's valence-band top lies 0.18 eV below r²SCAN+rVV10's, and its conduction-band bottom 0.20 eV above r²SCAN+rVV10's, whose gap is 1.12 eV with the supercell's settings. These values leave out spin–orbit coupling, which narrows the ground state's gap by 0.08 eV. Unless it is said below, a deep level stays put while those edges move, so its depth changes by that edge's shift.", "With r²SCAN+rVV10, VASP also relaxed the states that are stable or nearly so in a larger supercell, of 114 atoms whose images lie 14.4 Å apart, and corrected them likewise. That changed their energies by +0.24 eV at +1, +0.19 eV at 0, +0.20 eV at −1, +0.08 eV at −2, +0.15 eV at −3 and +0.43 eV at −4. The results include those changes, while the structures, the relaxation that follows a capture and any other state's energy are the first cell's. Counting from the valence-band top, the first cell alone gave (+1/0) at 0.10 eV; (0/−1) at 0.67 eV; (−1/−2) at 1.18 eV. A still larger cell might move (−1/−2) and the formation energy by up to as much again, either way.", "At a charge of −2, with three unpaired electrons and 77% of the atoms' spin on one Cu, five W and two Se, it has 5 Se at 2.38 to 2.62 Å, where W had 6 Se at 2.53 Å (of which 1 Se is now 3.24 Å away), and lies 0.6 Å off the site. At a charge of −1, with two unpaired electrons and 47% of the atoms' spin on one Cu and two W, it has 5 Se at 2.40 to 2.52 Å and 2 W at 2.90 Å, where W had 6 Se at 2.53 Å (of which 1 Se is now 3.35 Å away), and lies 0.6 Å off the site. At a charge of 0, with one unpaired electron and 63% of the atoms' spin on one Cu and three Se, it has 5 Se at 2.41 to 2.48 Å and 2 W at 2.93 Å, where W had 6 Se at 2.53 Å (of which 1 Se is now 3.32 Å away), and lies 0.6 Å off the site. At a charge of +1, it has 5 Se at 2.34 to 2.69 Å, where W had 6 Se at 2.53 Å (of which 1 Se is now 3.09 Å away), and lies 0.4 Å off the site.", "At a charge of 0 the defect can capture an electron from the conduction-band bottom, which frees 0.82 eV. The atoms then move, by 1.3 amu^½ Å in mass-weighted distance, and give 0.05 eV to phonons, so the emission peaks at 0.76 eV. They relax too little within the cell for the phonons' energy to be told from noise, but by a classical estimate the band is 0.13 eV wide at half its height at 300 K. As it came, that energy is 20 meV, for a Huang–Rhys factor of 2.8, which is only for information. The two states' parabolas cross 2.6 eV up, which is the classical barrier to capture without light. Any error in HSE06's gap passes into these energies. This isn't the light of a transition within Cu's own d or f shells, which wasn't calculated. With so little relaxation the barrier can't be told from noise either. In our tests in GaN, this method's emission peaks were 0.15 to 0.9 eV too low.", "Where Cu has a partly filled d or f shell, its levels are less sure, since r²SCAN misplaces such a shell. The spin isn't settled, since in the first supercell, with three unpaired electrons the charge of 0 lies only about 0.10 eV higher than with one; and with no unpaired electrons the charge of −1 lies only about 0.08 eV higher than with two; and with one unpaired electron the charge of −2 lies only about 0.05 eV higher than with three.", "The size correction reaches 1.8 eV in the first supercell, so the energy at a charge of −4 is less sure. The level (+1/0) lies inside r²SCAN's own valence band, and would leave the gap if it moved with that edge to HSE06's. The level (+1/0) lies so near the valence-band top that the charge +1 may not be stable. Each charge's spin was chosen at a k-point that splits degenerate levels, and in PBEsol unless another came close there, so a higher one may be the true one. Only the nearest neighbours are listed, so longer bonds may be left out.", "The functionals r²SCAN+rVV10, HSE06 and DD-RSH-CAM agree that this defect can turn negative (an acceptor level), but not on whether it can also turn positive (a donor level): in r²SCAN+rVV10 and HSE06 it is stable at a charge of +1, 0, −1 and −2; in DD-RSH-CAM at 0, −1 and −2. A level counts here however deep it is, and needn't dope the crystal. Of the levels that can be compared, (0/−1) differs most: r²SCAN+rVV10, HSE06 and DD-RSH-CAM put it 45%, 45% and 39% of the way up their gaps, and differ by 6% of the gap. These results aren't independent: each hybrid starts from r²SCAN+rVV10's structures and spins and tries no other charge, and r²SCAN+rVV10 takes HSE06's band edges.", "Across a series of dopants on W's site in this crystal, r²SCAN+rVV10, HSE06 and DD-RSH-CAM mostly agree on the trend of the levels that all three give as values. Among 15 dopants, 109 pairs of those levels have the same charges and lie at least 5% of the gap apart in some functional, and all three put 108 of these pairs in the same order. That leaves out any level that one of them doesn't settle, on which they may agree less. On whether a dopant can turn positive, negative, both or neither anywhere in the gap, they agree for 13 of the 15 whose stable charges all three give."]}, "run_times": {"this_property": ["Our DFT code, r²SCAN single point, 2 runs (6 atoms): 4 s (363 k-points) and 6 s (98 k-points) on 4 vCPUs.", "Our DFT code, r²SCAN single point with band energies, 3 runs (6 atoms): from 4 s (98 k-points, bands at 27 k-points) to 15 s (243 k-points, bands at 4 k-points) on 4 vCPUs, summing to 28 s.", "Our DFT code, HSE06 single point with band energies (6 atoms, 128 k-points, bands at 3 k-points): 21 s on 16 vCPUs (AMD EPYC).", "Our DFT code, r²SCAN DFPT Γ-point phonons, permittivity and Born charges with their ground state (6 atoms, 128 k-points, further k-points of its own for the field's response): 44 s on 4 vCPUs (AMD EPYC 9R45).", "pydefect, finite-size charge corrections, 43 runs: 1 to 3 s each on 4 vCPUs (AMD EPYC), summing to 1.8 min.", "Its runs, timed or not, include those on the perfect crystal, and any on an element, but not those behind its hull of competing phases."]}}